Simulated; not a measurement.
{"formula": "AuCl", "space_group": "I4_1/amd", "property": "electronic permittivity and Born charges", "method": {"name": "HSE06 perturbation theory, with the ions held, on the structure from r²SCAN+rVV10", "program": "dft", "known_error": "In our tests of HSE06 on 19 crystals without moments, the electronic permittivity was typically 2% from the measured one, and at worst 35% too low."}, "notes": ["The indices and the reflectance, at normal incidence, hold well below the gap and above the vibrations, and the polarisability is by Clausius and Mossotti's relation. A single permittivity is a mean over directions, and the single index and the reflectance follow from the mean electronic permittivity. The principal indices are listed lowest first, and the birefringence is their spread.", "Tensors have x along a and y in the plane of a and b, and a Born tensor is that of the atom at its site's listed position, with a row for each direction of the field.", "The structure's stability wasn't tested in HSE06.", "The values leave out spin–orbit coupling.", "The remaining notes are on the crystal's structure and ground state.", "In our tests on compounds of Rh, Ir, Pd, Pt or Au with oxygen or a halogen, the gap in r²SCAN+rVV10 was typically 30 to 50% narrower than HSE06's, which may itself be too wide.", "With spin–orbit coupling a gap in r²SCAN+rVV10 is usually too narrow, so it needn't be nearer the real one than the gap without."], "values": {"electronic_permittivity": 4.86, "refractive_index": 2.2, "principal_refractive_indices": [2.196, 2.196, 2.221], "birefringence": 0.025, "reflectance_below_the_gap": 0.141, "electronic_polarisability_Å3_per_formula_unit": 6.52, "electronic_permittivity_tensor": [[4.82, 0, 0], [0, 4.82, 0], [0, 0, 4.93]], "born_charges_e": [{"site": "Au", "mean": 0.75, "tensor": [[0.42, 0, 0], [0, 1.16, 0.63], [0, 0.31, 0.68]]}, {"site": "Cl", "mean": -0.75, "tensor": [[-0.34, 0, 0], [0, -1.24, 0], [0, 0, -0.68]]}]}, "structure": {"origin_choice": 2, "cell": {"a": 6.723, "c": 8.588}, "sites": [["Au", "8c", 0, 0, 0], ["Cl", "8e", 0, 0.25, 0.1844]], "relaxed_in": "r²SCAN+rVV10", "starting_structure": "a calculated one from the Materials Project"}, "ground_state": {"method": "r²SCAN+rVV10", "program": "dft", "energy_above_hull_meV_per_atom": 9, "magnetic_order": "none"}, "run_times": {"this_property": ["HSE06 single point (8 atoms, 3×3×3 k-mesh): 12 s on 16 vCPUs (Intel Xeon).", "HSE06 DFPT permittivity and Born charges with their ground state (8 atoms, 3×3×3 k-mesh, 6×6×6 k-mesh for the field's response in a reduced basis, 8×8×8 k-mesh for the sum of the electric susceptibility, 2×2×2 k-mesh for the exact exchange in that response): 8.3 min on 16 vCPUs (Intel Xeon).", "Together these used 2.3 vCPU-hours."]}}